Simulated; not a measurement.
{"material": "amorphous Si₆₂Y₃₈ oxide", "family": "silicate glasses and oxynitrides", "design": {"base": "Si", "second": "Y", "second_percent": 38, "third": null, "third_percent": 0, "fourth": null, "fourth_percent": 0, "nitrogen": 0}, "nominal_atomic_percent": {"O": 64.41, "Si": 22.06, "Y": 13.52}, "method": "One cell of this glass, which learned potentials quenched from the melt and DFT then relaxed. One cell's values scatter about the glass's. Springs kept the hot anions from pairing. So fast a quench leaves more disorder than a real glass has, and the composition may really crystallise or unmix. VASP then calculated the cells in r²SCAN+rVV10 at one k-point, without spin. A cell counts as relaxed if no force is over 0.15 eV/Å. A learned potential proposes how the ions follow a strain or a field, and directions in which it slides are pinned. That can leave one cell's modulus a fifth too high. The moduli are Voigt's averages, an upper bound. Neighbours are counted within 1.32 times the cation's usual distance to its three nearest anions, and their means are over the cations. The mean bond length averages each kind of bond's median. The formation energy is from the elements' crystals and molecules, whose runs had their own cutoff and k-meshes, with no correction. The electrons' responses are plain r²SCAN's. The spectrum is of independent electrons on a finer mesh, with the empty bands raised by HSE06's shift. Tauc's line is fitted where α is 30,000 to 200,000 per cm, and no gap is given where it ends well below the cells' lowest transitions. The index is at 633 nm, from ε∞ in a finite field, with that spectrum's dispersion.", "check_against_measurements": {"summary": "Against measurements on dense films and bulk glasses of oxides and oxynitrides, this method's mean error, and its root-mean-square error in a change, were: density 1% low and 5% (45 cases); Young's modulus 18% low and 21% (29 cases); index 1% high and 3% (34 cases); dielectric constant κ 3% low and 37% (76 cases); Tauc gap 13% low and 23% (31 cases, and 1 with no value). Over amorphous materials of all sorts, they were 1% high and 2% for 50 bond lengths, and 1% high and 13% for 53 coordination numbers. No formation energy or thermal conductivity was compared.", "properties": {"density": {"bar": "met", "least_change_taken_as_resolved": "12%"}, "Young's modulus": {"bar": "missed, with an error in a change of 21% (23% among films), against a bar of 11% and 64% for predicting no change", "least_change_taken_as_resolved": "26%"}, "refractive index": {"bar": "missed, with an error in a change of 4.1% among films, against a bar of 3.5% and 19% for predicting no change", "least_change_taken_as_resolved": "7%"}, "dielectric constant κ": {"bar": "missed, with an error in a change of 37% (45% among films), against a bar of 15% and 90% for predicting no change", "least_change_taken_as_resolved": "57%"}, "Tauc gap": {"bar": "missed, with an error in a change of 23%, against a bar of 9% and 39% for predicting no change", "least_change_taken_as_resolved": "26%"}, "mean bond length": {"bar": "missed, with an error in a change of 2.7% among films, against a bar of 2% and 22% for predicting no change", "least_change_taken_as_resolved": "4%"}, "mean coordination number": {"bar": "missed, with an error in a change of 13% (15% among films), against a bar of 10% and 69% for predicting no change", "least_change_taken_as_resolved": "17%"}}}, "atoms_in_the_cell": {"O": 67, "Si": 23, "Y": 14}, "density_g_per_cm3": 3.439, "youngs_modulus_gpa": 81.966, "mean_coordination": 4.946, "mean_bond_length_angstrom": 1.975, "formation_energy_ev_per_atom": -3.316, "static_dielectric_constant": 7.774, "refractive_index": 1.672, "tauc_gap_ev": 6.465, "bulk_modulus_gpa": 59.382, "shear_modulus_gpa": 32.271, "electronic_dielectric_constant": 2.747, "hse06_gap_between_levels_at_gamma_ev": 5.422, "failures": [], "structure_from_the_learned_potential": {"cubic_cell_side_angstrom": 11.303, "positions_angstrom": {"O": [[2.435, 9.165, 5.566], [6.041, 9.17, 5.257], [1.757, 6.593, 5.217], [8.647, 7.325, 8.891], [4.433, 8.351, 11.276], [2.849, 2.442, 6.361], [7.392, 4.929, 8.75], [2.466, 9.229, 9.882], [5.134, 3.881, 7.563], [0.558, 2.23, 7.28], [9.669, 2.091, 0.994], [10.921, 6.274, 9.59], [7.316, 4.985, 1.696], [0.406, 3.134, 1.915], [0.833, 5.274, 3.195], [7.973, 11.101, 1.668], [0.527, 8.081, 7.017], [5.028, 10.6, 2.028], [2.577, 1.213, 1.194], [2.577, 7.112, 1.422], [10.46, 6.48, 4.836], [0.798, 7.912, 3.155], [1.068, 0.509, 5.478], [8.306, 0.719, 10.448], [7.117, 7.702, 1.963], [8.658, 8.286, 4.194], [9.804, 3.868, 7.179], [4.705, 0.754, 7.26], [3.056, 7.105, 7.31], [3.68, 3.489, 0.275], [7.977, 5.653, 4.103], [7.074, 6.442, 10.895], [2.883, 3.771, 9.083], [10.211, 10.565, 0.245], [6.093, 7.197, 8.527], [1.439, 4.836, 11.069], [7.151, 3.119, 3.689], [10.825, 9.677, 4.836], [4.297, 4.492, 5.045], [5.598, 0.623, 4.377], [11.077, 0.449, 2.834], [9.042, 9.663, 6.583], [1.94, 10.946, 7.894], [8.961, 1.459, 7.913], [3.261, 0.016, 3.801], [6.788, 2.389, 9.085], [4.997, 9.584, 7.891], [9.419, 3.915, 2.802], [2.764, 3.476, 2.734], [8.092, 9.397, 10.838], [4.484, 0.205, 9.767], [4.739, 1.952, 2.324], [11.237, 9.815, 9.08], [11.154, 3.621, 9.438], [8.373, 10.753, 4.211], [1.637, 0.341, 10.298], [10.204, 4.706, 0.33], [7.385, 3.174, 6.678], [0.072, 7.726, 0.625], [8.419, 6.879, 6.348], [9.388, 1.924, 5.301], [6.927, 11.131, 8.418], [1.769, 9.663, 1.543], [3.652, 5.99, 10.503], [0.81, 4.927, 7.277], [5.075, 6.166, 1.379], [0.941, 3.061, 4.625]], "Si": [[8.828, 6.786, 4.805], [1.976, 7.808, 6.313], [0.003, 3.66, 7.824], [3.936, 6.947, 0.586], [11.262, 4.954, 10.42], [1.275, 8.092, 1.555], [6.69, 6.397, 1.177], [1.447, 10.346, 9.335], [1.257, 3.724, 3.178], [4.642, 0.49, 3.07], [6.613, 3.675, 8.091], [10.18, 3.531, 1.426], [5.293, 11.098, 8.435], [3.412, 2.54, 1.577], [9.233, 9.652, 4.96], [7.319, 6.47, 9.309], [0.613, 6.583, 4.074], [8.581, 10.776, 0.197], [8.925, 2.549, 6.655], [7.868, 4.4, 3.085], [2.92, 4.477, 10.525], [1.381, 2.028, 5.812], [7.798, 1.109, 9.01]], "Y": [[4.074, 7.909, 9.074], [1.228, 10.426, 3.685], [0.271, 0.858, 0.809], [7.105, 8.669, 7.106], [3.494, 10.492, 0.295], [10.018, 8.473, 10.464], [10.348, 6.477, 7.47], [6.883, 9.555, 2.972], [9.037, 1.261, 3.182], [4.333, 10.417, 5.668], [11.298, 10.364, 6.876], [2.974, 1.593, 8.519], [3.208, 4.787, 6.748], [5.518, 2.871, 5.193]]}}, "structure_relaxed_by_dft": {"cubic_cell_side_angstrom": 11.268, "positions_angstrom": {"O": [[2.449, 9.137, 5.505], [6.013, 9.136, 5.237], [1.746, 6.571, 5.201], [8.609, 7.315, 8.863], [4.429, 8.336, 11.248], [2.883, 2.425, 6.307], [7.395, 4.908, 8.713], [2.438, 9.203, 9.864], [5.127, 3.862, 7.53], [0.609, 2.235, 7.271], [9.624, 2.078, 0.984], [10.891, 6.267, 9.559], [7.275, 4.927, 1.698], [0.401, 3.115, 1.901], [0.822, 5.271, 3.15], [7.916, 11.062, 1.674], [0.532, 8.091, 6.991], [4.991, 10.542, 2.04], [2.569, 1.21, 1.185], [2.563, 7.1, 1.423], [10.417, 6.442, 4.822], [0.778, 7.901, 3.15], [1.057, 0.518, 5.452], [8.289, 0.716, 10.431], [7.118, 7.652, 1.972], [8.624, 8.24, 4.187], [9.793, 3.847, 7.144], [4.721, 0.774, 7.226], [3.058, 7.104, 7.279], [3.686, 3.475, 0.244], [7.925, 5.608, 4.102], [7.049, 6.393, 10.869], [2.861, 3.782, 9.027], [10.163, 10.509, 0.268], [6.054, 7.157, 8.506], [1.44, 4.825, 11.045], [7.126, 3.061, 3.708], [10.787, 9.659, 4.831], [4.292, 4.484, 5.014], [5.6, 0.612, 4.357], [11.031, 0.448, 2.825], [9.001, 9.611, 6.575], [1.948, 10.902, 7.846], [8.972, 1.437, 7.898], [3.24, 0.074, 3.799], [6.783, 2.377, 9.062], [4.98, 9.563, 7.859], [9.385, 3.891, 2.81], [2.767, 3.475, 2.705], [8.032, 9.361, 10.799], [4.478, 0.214, 9.735], [4.747, 1.945, 2.284], [11.181, 9.81, 9.048], [11.117, 3.613, 9.417], [8.332, 10.708, 4.209], [1.624, 0.372, 10.238], [10.163, 4.707, 0.344], [7.379, 3.135, 6.657], [0.05, 7.687, 0.627], [8.377, 6.83, 6.342], [9.406, 1.883, 5.294], [6.928, 11.089, 8.394], [1.752, 9.644, 1.525], [3.646, 5.982, 10.468], [0.82, 4.937, 7.26], [5.052, 6.145, 1.396], [0.955, 3.081, 4.608]], "Si": [[8.782, 6.738, 4.798], [1.973, 7.804, 6.282], [0.024, 3.66, 7.805], [3.925, 6.932, 0.592], [11.224, 4.951, 10.399], [1.255, 8.073, 1.551], [6.671, 6.352, 1.187], [1.436, 10.324, 9.292], [1.259, 3.725, 3.15], [4.631, 0.499, 3.058], [6.606, 3.658, 8.064], [10.135, 3.517, 1.423], [5.295, 11.075, 8.406], [3.415, 2.536, 1.553], [9.196, 9.606, 4.95], [7.293, 6.442, 9.284], [0.602, 6.562, 4.057], [8.534, 10.731, 0.21], [8.921, 2.524, 6.635], [7.824, 4.349, 3.092], [2.916, 4.474, 10.476], [1.4, 2.031, 5.777], [7.796, 1.101, 8.989]], "Y": [[4.052, 7.904, 9.049], [1.225, 10.399, 3.671], [0.263, 0.844, 0.801], [7.067, 8.624, 7.085], [3.49, 10.466, 0.293], [9.973, 8.444, 10.427], [10.324, 6.487, 7.445], [6.843, 9.508, 2.977], [8.986, 1.251, 3.182], [4.312, 10.392, 5.65], [11.221, 10.391, 6.862], [2.966, 1.6, 8.478], [3.207, 4.808, 6.712], [5.466, 2.835, 5.223]]}}, "run_times": ["melt and quench on the learned potential PET-MAD-S 1.6 (with VASP's single points, to correct its pressure), 6 runs (101 to 104 atoms): 5,848 to 7,260 s each on 4 vCPUs (AMD EPYC).", "r²SCAN+rVV10 relaxation in VASP, 6 runs (101 to 104 atoms): 310 to 697 s each on 16 vCPUs (AMD EPYC, Intel Xeon).", "r²SCAN response to a field in VASP, 4 runs (101 to 104 atoms): 785 to 3,146 s each on 16 vCPUs (AMD EPYC, Intel Xeon).", "r²SCAN+rVV10 force constants in VASP, 4 runs (101 to 104 atoms): 428 to 720 s each on 16 vCPUs (AMD EPYC, Intel Xeon).", "r²SCAN+rVV10 elastic constants in VASP, 6 runs (101 to 104 atoms): 620 to 1,858 s each on 16 vCPUs (AMD EPYC, Intel Xeon).", "HSE06 levels in VASP, 4 runs (101 to 104 atoms): 179 to 413 s each on 16 vCPUs (AMD EPYC, Intel Xeon).", "r²SCAN optical spectrum in VASP, 4 runs (101 to 104 atoms): 602 to 915 s each on 16 vCPUs (AMD EPYC, Intel Xeon).", "r²SCAN response to a field in VASP (again, by damped steps, as the Born charges had missed their sum rule) (104 atoms): 1,609 s on 16 vCPUs (Intel Xeon)."]}